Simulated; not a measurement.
{"formula": "Rb2LaScSe4", "space_group": "P2/m", "property": "effective masses", "method": {"name": "r²SCAN+rVV10 without spin–orbit coupling or phonons, as the bare bands' conductivity masses, averaged over each edge's carriers at 300 K", "program": "The DFT code and BoltzTraP2 26.3.1", "known_error": "In our tests against HSE06 with spin–orbit coupling, r²SCAN's mean masses were 8% off for the electrons of 12 semiconductors and 13% off for the holes of nine, which were mostly too light."}, "notes": ["A carrier's mass is the harmonic mean over directions.", "The distance to the next band is the least at one k-point, among the states within 0.1 eV of the edge.", "Coordinates of k are in the reciprocal axes of the conventional cell.", "The remaining notes are on the crystal's structure and ground state.", "The gap in r²SCAN+rVV10 is typically 20 to 30% too narrow, by our tests."], "values": {"electron_mass_mₑ": 0.77, "electron_masses_by_direction_mₑ": {"along b": 0.58, "at 7° from the normal to the bc plane": 0.78, "at 7° from c": 1.2}, "electron_density_of_states_mass_mₑ": 1.2, "effective_density_of_conduction_states_at_300_K_per_cm3": 3.5e+19, "conduction_bottom_at": "zone-boundary point k = (0.5, 0.5, −0.5)", "distance_to_the_next_conduction_band_eV": 0.1, "hole_mass_mₑ": 0.79, "hole_masses_by_direction_mₑ": {"at 4° from a": 0.43, "along b": 0.85, "at 4° from the normal to the ab plane": 3.6}, "hole_density_of_states_mass_mₑ": 1.1, "effective_density_of_valence_states_at_300_K_per_cm3": 2.7e+19, "valence_top_at": "Γ", "distance_to_the_next_valence_band_eV": 0.01}, "structure": {"cell": {"a": 7.326, "b": 4.225, "c": 8.243, "beta": 107.1}, "sites": [["Rb", "1a", 0, 0, 0], ["Rb", "1e", 0.5, 0.5, 0], ["La", "1f", 0, 0.5, 0.5], ["Sc", "1g", 0.5, 0, 0.5], ["Se", "2m", 0.2564, 0, 0.6999], ["Se", "2n", 0.2893, 0.5, 0.3088]], "relaxed_in": "r²SCAN+rVV10", "starting_structure": "a calculated one from the Alexandria database"}, "ground_state": {"method": "r²SCAN+rVV10", "program": "dft", "energy_above_hull_meV_per_atom": 37, "magnetic_order": "none"}, "notes_on_the_results": {"notes": ["The conduction band comes within 0.02 eV of its bottom at Γ too."]}, "run_times": {"this_property": ["r²SCAN+rVV10 single point with band energies (8 atoms, 36 k-points, bands at 64 k-points): 16 s on 4 vCPUs (Intel Xeon).", "r²SCAN+rVV10 single point with band energies, 5 runs (8 atoms, 36 k-points): from 12 s (bands at 263 k-points) to 15 s (bands at 320 k-points) on 16 vCPUs (Intel Xeon), summing to 66 s.", "BoltzTraP2, band interpolation and Boltzmann transport (8 atoms, 5 bands, 694 irreducible k-points): 23 s on 4 vCPUs (AMD EPYC).", "Together these used 20 vCPU-minutes."]}}